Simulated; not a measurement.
{"formula": "ScPdGa4", "space_group": "Cmcm", "property": "orbital make-up of the electronic states", "method": {"name": "r²SCAN, with Löwdin's projections of the states", "program": "our DFT code", "known_error": "In our tests on 61 crystals, our DFT code and VASP agreed within 0.05 eV on a centre and 1 point on a share nine times in ten, but another choice of orbitals often changes a share by 10 to 60% of itself, and typically moves a centre by 0.1 eV, or by 0.3 for an early metal's d and 0.7 for a metal's p."}, "notes": ["Our DFT code projects the states on free atoms' orbitals, made orthogonal by Löwdin's method, and our own script averages over energy, so counts and shares are approximate.", "A shell's centre is the mean energy of the middle 80% of its filled states, over all its element's atoms, and its marks are the means around their 10% and 90% points. Its count includes its share of the bonds, so a formally empty shell has one too.", "Energies are from the Fermi level, and states are counted down to −12 eV, or −17 for Sc 3d, Ga 4s and Ga 4p. A shell may have gaps between its marks, so its centre is a mean and needn't be a level. Weight in a distant band can pull a mark far out, and the centre too.", "Densities of states are of both spins, and are converged to about 5%, except beside narrow peaks and in dips. Those at the Fermi level are averaged over about 0.1 eV, so beside a steep edge they take in its tail.", "The rest of the states lies in shells that aren't named, such as most elements' outer s, or in no orbital, as between the atoms. Most metals' empty p shells aren't projected on, so their neighbours' counts and shares take in part of that weight.", "The d shell of Sc is wide enough to take in part of the neighbours' states, so its weight in the filled states and at the Fermi level can be too high."], "structure": {"cell": {"a": 4.115, "b": 14.954, "c": 6.644}, "sites": [["Sc", "4c", 0, 0.3747, 0.25], ["Pd", "4c", 0, 0.723, 0.25], ["Ga", "4a", 0, 0, 0], ["Ga", "4c", 0, 0.5577, 0.25], ["Ga", "8f", 0, 0.1741, 0.0474]], "relaxed_in": "r²SCAN", "starting_structure": "a calculated one from the Alexandria database"}, "values": {"filled_shells": {"Sc 3d": {"electrons_per_atom": 1.8, "centre_eV": -2.11, "lower_mark_eV": -6.2, "upper_mark_eV": -0.3}, "Pd 4d": {"electrons_per_atom": 9.2, "centre_eV": -4.29, "lower_mark_eV": -5.9, "upper_mark_eV": -2.6}, "Ga 4s": {"electrons_per_atom": 1.1, "centre_eV": -6.7, "lower_mark_eV": -10.2, "upper_mark_eV": -2.1}, "Ga 4p": {"electrons_per_atom": 2.1, "centre_eV": -3.86, "lower_mark_eV": -8.6, "upper_mark_eV": -0.9}}, "states_at_the_fermi_level_per_eV_per_atom": 0.25, "mean_states_per_eV_per_atom_in_ranges_from_the_fermi_level": {"−1.5 to 0 eV": 0.36, "−0.3 to 0 eV": 0.3, "0 to 0.3 eV": 0.23, "0 to 1.5 eV": 0.47}, "shares_at_the_fermi_level_percent": {"Ga 4p": 43, "Sc 3d": 35, "Ga 4s": 10, "Pd 4d": 8, "the rest": 4}, "states_at_the_fermi_level_per_eV_per_atom_of_its_element": {"Sc 3d": 0.53, "Pd 4d": 0.12, "Ga 4s": 0.039, "Ga 4p": 0.16}}, "ground_state": {"method": "r²SCAN", "program": "our DFT code", "energy_above_hull_meV_per_atom": 40, "magnetic_order": "none"}, "notes_on_the_results": {"notes": ["Within 1.5 eV of the Fermi level the density of states, per eV and atom and averaged over about 0.1 eV, is highest (0.86) at +1.40 eV. Within 1.5 eV of the Fermi level it is lowest (0.23) at +0.15 eV.", "The remaining notes are on the crystal's structure and ground state.", "The crystal's relaxation began in space group P2_1/m with 12 atoms in the primitive cell, and ended within 0.03 Å of the higher symmetry of space group Cmcm."]}, "run_times": {"this_property": ["Our DFT code, r²SCAN single point with density of states (12 atoms, 270 k-points, 1,530-point k-mesh for the density of states): 47 s on 16 vCPUs (AMD EPYC)."]}}